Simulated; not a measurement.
{"formula": "BaPd(IO3)4", "space_group": "P1", "property": "relaxed structure and ground state", "method": {"name": "revPBE+D3", "program": "dft", "in_general": "The crystal is relaxed with density functional theory in a plane-wave PAW code, using revPBE+D3, with spin. That is revPBE, a GGA functional, with the D3(BJ) correction for dispersion forces. DFT starts from a learned potential's guess (PET-MAD or PET-OMat) where that lies near the starting structure, and from the starting structure too where the guess goes far. A few collinear magnetic orders are tried wherever a moment survives, and the relaxation keeps the starting symmetry unless such an order lowers it. All this is at 0 K, for perfectly ordered crystals, without zero-point energy, spin–orbit coupling or a Hubbard U."}, "structure": {"cell": {"a": 5.785, "b": 7.342, "c": 8.137, "alpha": 105.36, "beta": 94.56, "gamma": 112.55}, "sites": [["Ba", "1a", 0.0017, 0.0022, -0.0018], ["Pd", "1a", 0.2079, 0.998, 0.476], ["I", "1a", 0.3009, 0.6908, 0.6873], ["I", "1a", 0.3113, 0.6476, 0.1737], ["I", "1a", 0.6088, 0.3433, 0.8487], ["I", "1a", 0.6859, 0.3066, 0.3441], ["O", "1a", 0.029, 0.3951, 0.0979], ["O", "1a", 0.0642, 0.7708, 0.5862], ["O", "1a", 0.1039, 0.7925, 0.2346], ["O", "1a", 0.1653, 0.6928, 0.8847], ["O", "1a", 0.2764, 0.2072, 0.7121], ["O", "1a", 0.3387, 0.2237, 0.3625], ["O", "1a", 0.4452, 0.6558, 0.3874], ["O", "1a", 0.4861, 0.3195, 0.0482], ["O", "1a", 0.5768, 0.9462, 0.7726], ["O", "1a", 0.6288, 0.6046, 0.8727], ["O", "1a", 0.6757, 0.0545, 0.2201], ["O", "1a", 0.8263, 0.3264, 0.5618]], "relaxed_in": "revPBE+D3", "starting_structure": "a measured one from the Crystallography Open Database", "before_relaxation": {"space_group": "P1", "cell": {"a": 5.753, "b": 7.33, "c": 8.119, "alpha": 105.49, "beta": 94.39, "gamma": 112.42}, "sites": [["Ba", "1a", 0, 0, 0], ["Pd", "1a", 0.2128, 0.9973, 0.4757], ["I", "1a", 0.2985, 0.6913, 0.6889], ["I", "1a", 0.3077, 0.6441, 0.1756], ["I", "1a", 0.6072, 0.3428, 0.8489], ["I", "1a", 0.6821, 0.307, 0.3455], ["O", "1a", 0.0314, 0.3975, 0.0949], ["O", "1a", 0.0744, 0.7745, 0.5884], ["O", "1a", 0.1074, 0.7906, 0.2329], ["O", "1a", 0.1694, 0.6942, 0.8845], ["O", "1a", 0.2884, 0.212, 0.7066], ["O", "1a", 0.3424, 0.2166, 0.3568], ["O", "1a", 0.4244, 0.6466, 0.3865], ["O", "1a", 0.4844, 0.3097, 0.0453], ["O", "1a", 0.5784, 0.938, 0.7711], ["O", "1a", 0.6264, 0.6029, 0.8772], ["O", "1a", 0.6944, 0.0628, 0.227], ["O", "1a", 0.8134, 0.3406, 0.5641]]}}, "values": {"volume_Å3_per_atom": 16.74, "density_g_per_cm3": 5.2, "formation_energy_eV_per_atom": -0.64, "band_gap_eV": 1.92, "least_direct_gap_eV": 1.99, "magnetic_order": "none"}, "measured": ["Measured at an unlisted temperature: a = 5.753 Å, b = 7.330 Å, c = 8.119 Å, α = 105.49°, β = 94.39° and γ = 112.42° (Sun et al., Inorganic Chemistry, 2010; COD 4316840). The relaxed volume is 0.8% larger. In the measured cell, the relaxed fractional coordinates put every atom within 0.16 Å of its measured place."], "notes_on_the_results": {"notes": ["Relaxed BaPd(IO₃)₄: space group P1, 18 atoms in the primitive cell, 16.74 Å³ per atom, 5.20 g/cm³", "Neighbours: Ba has 10 O at 2.72 to 3.45 Å [2 more O at 4.00 to 4.03 Å]. Pd has 4 O (2 at 2.01 and 2 at 2.03 Å) [PdO₄ square, angles 87 to 93°]. I1, I2, I3 and I4 have 3 O at 1.82 to 1.90 Å [IO₃ trigonal pyramid]. O1, O4, O8, O9, O10 and O11 have 1 I at 1.83 to 1.85 Å and 1 Ba at 2.72 to 2.78 Å. O2 and O5 have 1 I at 1.88 to 1.89 Å, 1 Pd at 2.01 to 2.03 Å (I–O–Pd 117 to 119°) and 1 Ba at 3.29 to 3.45 Å. O3 and O6 have 1 I at 1.89 to 1.90 Å, 1 Pd at 2.01 to 2.03 Å (I–O–Pd 114 to 117°) and 1 Ba at 2.92 to 3.05 Å. O7 and O12 have 1 I at 1.82 to 1.83 Å. The shortest Ba–Pd distance is 3.99 Å.", "Formation energy: −0.640 eV per atom, from bcc Ba (space group Im-3m), fcc Pd (space group Fm-3m), solid I₂ (space group Cmce) and O₂ molecules.", "Magnetism: no moments survive from a start with parallel spins.", "Band gap (revPBE+D3): 1.92 eV, indirect, from the zone-boundary point k = (0, 0, 0.5) to a point near k = (0.18, 0.3, −0.39). The least direct gap is 1.99 eV, at the zone-boundary point k = (0.5, 0, −0.5). Here k is in the reciprocal axes of the conventional cell."]}, "run_times": {"this_calculation": ["revPBE+D3 single point (18 atoms, 36 k-points, spin-polarised): 47 s on 4 vCPUs (Intel Xeon).", "revPBE+D3 single point (18 atoms, 140 k-points): 31 s on 16 vCPUs (Intel Xeon).", "revPBE+D3 relaxation (18 atoms, 36 k-points, 8 steps): 16 s on 16 vCPUs (Intel Xeon).", "revPBE+D3 single point with band energies, 2 runs (18 atoms, 36 k-points): 9 s (bands at 54 k-points) and 36 s (bands at 155 k-points) on 16 vCPUs.", "revPBE+D3 single point with band energies (18 atoms, 36 k-points, bands at 15 k-points): 22 s on 4 vCPUs (Intel Xeon).", "s-dftd3, D3 dispersion energies at several volumes (18 atoms): 1 s on 4 vCPUs (AMD EPYC).", "Together these used 29 vCPU-minutes."]}}